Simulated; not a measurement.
{"formula": "NiCoGeO4", "space_group": "Imma", "property": "magnetic ground state among collinear orders", "method": {"name": "r²SCAN+U (U = 2.4 eV on Ni and 2.3 eV on Co)", "program": "dft", "known_error": "On oxides and halides with a U in our tests, it told rightly whether a magnet has a net moment or is an antiferromagnet in 158 of 184, missed measured ordered moments by 0.3 μB on average, and gave an order to 10 of 11 that really have none. Its competing phases and elements may have used one too. Put on one zero, their energies agreed within 0.13 meV per atom in nine of ten, but about one magnetic run in fifty ended in another state."}, "notes": ["The moments are spins alone, and a site's is that within a sphere whose radius is about 0.4 of its atom's shortest bond.", "A label such as O1 counts that element's sites, in the structure's order.", "In our tests on oxides, the gap in r²SCAN with a U missed measured ones by 0.5 eV on average, and was about as often too wide as too narrow."], "caution": "Some of these results are doubtful; see the notes after them.", "structure": {"cell": {"a": 5.845, "b": 5.883, "c": 8.277}, "sites": [["Ni", "4a", 0, 0, 0], ["Co", "4c", 0.25, 0.25, 0.25], ["Ge", "4e", 0, 0.25, 0.6263], ["O", "8h", 0, 0.0034, 0.7503], ["O", "8i", 0.2505, 0.25, 0.9978]], "relaxed_in": "r²SCAN+U (U = 2.4 eV on Ni and 2.3 eV on Co)", "starting_structure": "a calculated one from the Alexandria database"}, "values": {"magnetic_order": "antiferromagnetic", "kind_of_order_is_decided_in_this_method": true, "net_moment_μB_per_formula_unit": 0.0, "site_moments_μB": {"Ni": [1.7, -1.7], "Co": [2.61, -2.61], "O1": [0.09, -0.09, 0.03, -0.03], "O2": [0.1, -0.1, 0.04, -0.04]}, "list_of_orders": [{"order": "the ground state's order (spins opposed in none of the Co–Co pairs at 2.92 Å, half of the Co–Ni pairs at 2.93 Å and none of the Ni–Ni pairs at 2.94 Å)", "energy_meV_per_magnetic_atom": -1.7}, {"order": "spins opposed in half of the Co–Co pairs at 2.92 Å, 1/4 of the Co–Ni pairs at 2.93 Å and half of the Ni–Ni pairs at 2.94 Å", "energy_meV_per_magnetic_atom": -0.5}, {"order": "spins opposed in none of the Co–Co pairs at 2.92 Å, half of the Co–Ni pairs at 2.93 Å and all of the Ni–Ni pairs at 2.94 Å", "energy_meV_per_magnetic_atom": -0.1}, {"order": "parallel spins", "energy_meV_per_magnetic_atom": 0}, {"order": "spins opposed in all of the Co–Co pairs at 2.92 Å, half of the Co–Ni pairs at 2.93 Å and none of the Ni–Ni pairs at 2.94 Å", "energy_meV_per_magnetic_atom": 2.8}, {"order": "Co opposed to Ni (spins opposed in none of the Co–Co pairs at 2.92 Å, all of the Co–Ni pairs at 2.93 Å and none of the Ni–Ni pairs at 2.94 Å)", "energy_meV_per_magnetic_atom": 10.0}]}, "ground_state": {"method": "r²SCAN+U", "program": "dft", "energy_above_hull_meV_per_atom": 19}, "notes_on_the_results": {"notes": ["By their coarse meshes of k-points, the list's energies can be several meV off.", "The crystal lies 19 meV per atom above another structure of this formula, one built by analogy with a form of ZnNiGeO₄, in space group P4_122.", "Spins are opposed in half of the Co–Ni pairs at 2.93 Å and in none of the Ni–Ni pairs at 2.94 Å. The spins form (001) layers 2.1 Å apart, two up and two down.", "This is the lowest state found from 12 collinear starts. The list's distances and energies, per Ni or Co atom, are from rougher runs with fewer k-points, on the structure relaxed from parallel spins. With the two compared states relaxed and with the full k-points, this state lies 1.7 meV per Ni or Co atom below parallel spins. The list leaves out further states, from +3.2 up.", "The electrons with a U may settle in several states, and this is the lowest that a search found in this cell. The orbitals with a U have less symmetry than the starting structure, and the atoms were free to follow."]}}